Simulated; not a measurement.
{"formula": "Sr3Pt2P4", "space_group": "C2/m", "property": "optical response and colour of a metal", "method": {"name": "r²SCAN", "program": "dft", "known_error": "In our tests on 21 metals, its reflectance near 633 nm missed the measured one by 4 percentage points in the median, but by 19 to 28 in copper, TiN and AuAl₂, and in an earlier test by 38 in VN."}, "notes": ["The spectrum is that of independent particles, without local fields or spin–orbit coupling. The free electrons' damping isn't calculated, but taken as 0.1 eV. The transitions between bands are smeared by 0.1 eV, and their lifetimes, which would smooth peaks and dips, are left out.", "A reflectance is a flat surface's at normal incidence, and the colour is that of its mirror reflection in daylight. They and ε are means over polarisations. The film is free-standing and has that mean ε, and the sunlight is AM1.5G. The sphere is far smaller than the wavelength, and a value for a range is a mean over photon energy. The dip is the lowest clear local minimum from 390 to 750 nm, and its place is only rough.", "The lowest plasmon is taken as the first energy at which ε₁ rises through zero with an ε₂ under 2, or under 5 if that zero is sharp. The strongest peak of energy loss can lie far higher. Over 8 eV ε₁ often grazes zero, so the plasmon can be many eV wide, and another zero could have counted. Its energy hasn't been tested against measurement."], "values": {"unscreened_plasma_energy_of_free_electrons_eV": 3.5, "least_unscreened_plasma_energy_over_polarisations_eV": 1.73, "polarisation_of_plasmon_and_onset": "in the direction in which the crystal conducts best", "lowest_plasmon_eV": 14.89, "interband_onset_eV": null, "reflectance_percent": {"450 nm": 38, "550 nm": 35, "633 nm": 33, "650 nm": 33}, "permittivity_at_633_nm": {"ε1": 7.5, "ε2": 9.2}, "dip_in_reflectance": {"wavelength_nm": 680, "reflectance_percent": 32}, "interband_ε2": {"0.5 eV": 13, "0.75 eV": 6.7, "1 eV": 7.7, "1.25 eV": 7.8, "1.5 eV": 9.3, "2 eV": 9.3, "3 eV": 8.9, "5 eV": 5.7}, "colour_CIELAB": {"L*": 66, "a*": -2, "b*": -3, "C*": 4}, "sunlight_absorbed_by_an_opaque_piece_percent": 60, "daylight_through_a_10_nm_film_percent": 38, "width_of_hyperbolic_range_eV": 0.37, "absorption_of_a_small_sphere_in_water_um2_per_um3": {"400 to 700 nm": 12, "700 to 1350 nm": 7.7}, "mean_interband_ε2_from_800_to_2500_nm": 8.1}, "structure": {"cell": {"a": 11.285, "b": 4.194, "c": 8.231, "beta": 95.31}, "sites": [["Sr", "2a", 0, 0, 0], ["Sr", "4i", 0.3335, 0, 0.3305], ["Pt", "4i", 0.3896, 0, 0.7199], ["P", "4i", 0.0535, 0, 0.3883], ["P", "4i", 0.2768, 0, 0.943]], "relaxed_in": "r²SCAN", "starting_structure": "a calculated one from the Alexandria database"}, "ground_state": {"method": "r²SCAN", "program": "dft", "energy_above_hull_meV_per_atom": 27, "magnetic_order": "none"}, "notes_on_the_results": {"notes": ["The free electrons' plasma energy is 3.50 eV (4.9 along b, 3.2 at 35° from a and 1.7 at 40° from c). The plasmon is given for light polarised in the direction in which the crystal conducts best. That polarisation's ε₁ first rises through zero at 1.71 eV, but with an ε₂ of 8.4 that is too damped to count as a plasmon. The lowest zero that is sharp, or has little loss, is the plasmon at 14.89 eV.", "Up to 8 eV, the mean ε₂ of the transitions between bands has a local peak of 12 at 2.4 eV. For light polarised in the direction in which the crystal conducts best, the ε₂ of the transitions between bands is already over 1 at 0.3 eV, the lowest energy that is looked at, so no onset is given. A clear window, in which it stays under 1 just above the plasmon, is looked for only where the plasmon lies under 5 eV.", "At 633 nm, by axis, ε is 3.6 + 8.6i along b, 5.3 + 3.1i at 39° from a and 14 + 16i at 34° from c. Depending on the polarisation, the reflectance runs from 20 to 45%, a contrast of 26 points by the unrounded values.", "Between 0.5 and 5 eV, a small sphere of it in water absorbs with its most prominent peak at 1.68 eV, where its cross-section for each volume is 11 μm² per μm³ and ε is −0.59 + 8.6i for the polarisation that absorbs most. By 5 eV that cross-section has risen further, to 63. The sphere's plasmon needs ε₁ near −3.5 and a small ε₂.", "From 0.62 eV to 0.99 eV the crystal is hyperbolic: ε₁ is negative for one polarisation and positive for another, and in both larger in size than ε₂. The loss matters least at 0.68 eV, where ε is −44 + 21i along b and 5.3 + 2.6i at 31° from c. Its lower end is set by the positive ε₁, and just beyond it ε is 3.1 + 3.2i at 33° from c. Its upper end is set by the negative ε₁, and just beyond it ε is −17 + 17i along b."]}, "run_times": {"this_property": ["r²SCAN single point with independent-particle optics (9 atoms, 384 k-points, 125 bands, k·p interpolation between the k-points): 52 s on 16 vCPUs (AMD EPYC)."]}}